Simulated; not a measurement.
{"formula": "C16H17IO3", "space_group": "P-1", "property": "band gap", "method": {"name": "HSE06, without phonons or spin–orbit coupling, but for the values that name the coupling", "program": "dft", "known_error": "In our tests on crystals of molecules or rare-gas atoms, HSE06's gap was 2 to 4.6 eV narrower than our G₀W₀'s and 3.8 narrower than one measured band gap, though 0.3 above one edge of absorption."}, "notes": ["The change that spin–orbit coupling makes to the gap is from HSE06 made self-consistent with it.", "Coordinates of k are in the reciprocal axes of the conventional cell."], "structure": {"cell": {"a": 7.533, "b": 10.038, "c": 10.569, "alpha": 78.79, "beta": 74.4, "gamma": 69.23}, "sites": [["C", "2i", 0.0021, 0.1463, 0.3625], ["C", "2i", 0.0173, 0.2372, 0.4544], ["C", "2i", 0.0304, 0.4233, 0.2529], ["C", "2i", 0.0865, 0.7767, 0.7338], ["C", "2i", 0.1246, 0.3314, 0.8148], ["C", "2i", 0.1272, 0.3347, 0.3685], ["C", "2i", 0.1532, 0.6171, 0.7352], ["C", "2i", 0.1945, 0.6651, 0.4858], ["C", "2i", 0.2917, 0.5792, 0.6008], ["C", "2i", 0.2882, 0.7814, 0.2573], ["C", "2i", 0.2989, 0.7602, 0.3901], ["C", "2i", 0.3207, 0.4266, 0.087], ["C", "2i", 0.3641, 0.8798, 0.1685], ["C", "2i", 0.3945, 0.8361, 0.4304], ["C", "2i", 0.4511, 0.959, 0.2108], ["C", "2i", 0.469, 0.9351, 0.3415], ["H", "2i", 0.0746, 0.3577, 0.9167], ["H", "2i", 0.0602, 0.0307, 0.3756], ["H", "2i", 0.0931, 0.1751, 0.5322], ["H", "2i", 0.1103, 0.2283, 0.8104], ["H", "2i", 0.178, 0.5917, 0.4293], ["H", "2i", 0.2217, 0.5609, 0.8177], ["H", "2i", 0.2172, 0.7211, 0.2249], ["H", "2i", 0.2775, 0.3244, 0.7787], ["H", "2i", 0.2848, 0.5434, 0.0699], ["H", "2i", 0.3289, 0.4648, 0.5952], ["H", "2i", 0.353, 0.8958, 0.0661], ["H", "2i", 0.4259, 0.6001, 0.5961], ["H", "2i", 0.3976, 0.3808, -0.0057], ["H", "2i", 0.4133, 0.384, 0.1588], ["H", "2i", 0.4116, 0.8178, 0.5314], ["H", "2i", 0.4588, 0.0058, 0.6257], ["H", "2i", 0.4948, 0.9614, 0.8573], ["O", "2i", 0.0069, 0.4338, 0.7307], ["O", "2i", 0.1489, 0.3859, 0.1284], ["O", "2i", 0.2747, 0.3437, 0.3861], ["I", "2i", 0.1349, 0.8712, 0.8748]], "relaxed_in": "r²SCAN+rVV10", "starting_structure": "a measured one from the Crystallography Open Database"}, "values": {"band_gap_eV": 4.31, "gap_type": "direct", "valence_top_at": "zone-boundary point k = (0.5, 0, 0)", "conduction_bottom_at": "zone-boundary point k = (0.5, 0, 0)", "least_direct_gap_eV": 4.31, "band_gap_with_spin_orbit_eV": 4.29, "least_direct_gap_with_spin_orbit_eV": 4.29}, "ground_state": {"method": "r²SCAN+rVV10", "program": "dft", "energy_above_hull_meV_per_atom": 228, "band_gap_eV": 3.23, "band_gap_with_spin_orbit_eV": 3.22, "magnetic_order": "none"}, "run_times": {"this_property": ["HSE06 single point with band energies, 2 runs (74 atoms): 26 s (12 k-points, bands at 7 k-points) and 63 s (8 k-points, bands at 1 k-point) on 32 vCPUs.", "HSE06+SOC single point with band energies (74 atoms, 8 k-points, bands at 1 k-point): 4.8 min on 32 vCPUs (Intel Xeon).", "Together these used 3.3 vCPU-hours."]}}